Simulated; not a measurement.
{"formula": "PrZnSbO", "space_group": "P4/nmm", "property": "surface energy and band edges", "of": {"face": "(1 0 1)", "termination": "Sb, with ZnO at 0.69 Å beneath it as cut"}, "method": {"name": "r²SCAN on a slab, with HSE06 for the band edges that are marked so", "program": "our DFT code", "known_error": "In our tests on ten faces, ionisation energies were on average 0.4 eV off in HSE06 and 0.8 in r²SCAN, and up to 1.1 and 1.7 too low (MgO), and seven faces' affinities 0.3 and 0.4 eV off on average, and up to 0.9 and 1.2; the surface energy is untested."}, "notes": ["The band edges are the crystal's own, and leave out the face's states in the gap.", "The cut breaks 9.1 Pr–Sb (3.55 Å), 4.5 Pr–O (2.39 Å) and 4.5 Zn–Sb (2.71 Å) bonds per nm², besides 4.5 Pr–Pr (3.75 Å) and 4.5 Zn–Zn (2.97 Å) contacts, for the two new faces together.", "The band edges leave out the 4f levels of Pr, which may really lie in the gap and set the ionisation energy or the affinity.", "The slab is bare and stoichiometric. A learned potential (PET-OMat) chose its cut and starting positions, from which r²SCAN relaxed it, with its middle held. A reconstruction may have been missed.", "The remaining notes are on the crystal's structure and ground state.", "Pr is calculated as trivalent, with its 4f electrons held in the core, so their moment and levels are left out. Its PAW file is pslibrary's, regenerated with an added f projector that was set by agreement with VASP.", "Pr's filled 4f level can really lie above the anions' bands, and narrow the gap greatly.", "The ground state's band edges weren't searched for again with spin–orbit coupling, so its gap with that may be too wide. The ground state's two gaps alone don't show whether spin–orbit coupling has inverted the bands.", "With spin–orbit coupling a gap in r²SCAN is usually too narrow, unless the bands are inverted, so it needn't be nearer the real one than the gap without.", "The ground state's values with spin–orbit coupling are our DFT code's without it, plus the changes that VASP finds in r²SCAN, since our DFT code can't add it with our PAW files that hold 4f electrons in the core."], "caution": "Some of these results are doubtful; see the notes after them.", "structure": {"origin_choice": 2, "cell": {"a": 4.198, "c": 9.61}, "sites": [["Pr", "2c", 0.25, 0.25, 0.3811], ["Zn", "2a", 0.75, 0.25, 0], ["Sb", "2c", 0.25, 0.25, 0.821], ["O", "2b", 0.75, 0.25, 0.5]], "relaxed_in": "r²SCAN", "starting_structure": "a calculated one from the Materials Project", "slab": {"atoms": 40, "thickness_A": 19.2, "surface_cell": {"a": 4.2, "b": 10.49, "gamma": 90.0}}}, "values": {"surface_energy_J_per_m2": 0.75, "ionisation_energy_eV": 4.37, "electron_affinity_eV": 3.99, "ionisation_energy_hse06_eV": 4.53, "electron_affinity_hse06_eV": 3.78, "gap_at_face_eV": 0.06, "filled_surface_states_above_valence_top_eV": 0.32, "tensile_surface_stress_averaged_over_directions_N_per_m": 0.6, "outer_atoms_move_out_from_slab_middle_A": {"Sb": 0.22}}, "ground_state": {"method": "r²SCAN", "program": "our DFT code", "energy_above_hull_meV_per_atom": 0, "magnetic_order_without_4f_moments": "none"}, "notes_on_the_results": {"notes": ["The values leave out spin–orbit coupling, which takes the crystal's gap from 0.38 to 0.15 eV, and can move both band edges. If it inverts the bands, the real face may have states that cross the gap.", "Another cut of this face gives 0.73 J/m².", "The remaining notes are on the crystal's structure and ground state.", "Without spin–orbit coupling, a narrow gap in r²SCAN of a compound of Sb, Te, Hg or Tl can be too wide as well as too narrow."]}, "run_times": {"this_property": ["The learned potential PET-OMat, first guess at the structure, which DFT may not use (8 atoms): 12 s on 4 vCPUs (AMD EPYC).", "The learned potential PET-OMat, screening and relaxations of candidate slabs, 3 runs (at most 128 atoms): from 29 s (1 face) to 3.1 min (12 faces) on 16 vCPUs, summing to 4.2 min.", "Our DFT code, r²SCAN relaxation in a fixed cell, 9 runs (cell with vacuum): from 25 s (24 atoms, 18 k-points, 5 steps) to 88 s (48 atoms, 49 k-points, 3 steps) on 16 vCPUs, summing to 7.0 min.", "Our DFT code, r²SCAN single point, 10 runs: from 16 s (16 atoms, 700 k-points) to 97 s (48 atoms, 100 k-points, cell with vacuum) on 16 vCPUs, summing to 6.0 min.", "Our DFT code, r²SCAN single point, 9 runs: from 9 s (8 atoms, 196 k-points) to 46 s (32 atoms, 16 k-points, cell with vacuum) on 4 vCPUs (AMD EPYC), summing to 4.4 min.", "Our DFT code, r²SCAN single point with band energies, 3 runs (21 k-points, bands at 21 k-points, cell with vacuum): from 49 s (40 atoms) to 73 s (48 atoms) on 16 vCPUs (AMD EPYC), summing to 3.1 min.", "Our DFT code, r²SCAN single point with band energies (8 atoms, 147 k-points, bands at 1 k-point): 8 s on 4 vCPUs (AMD EPYC).", "Our DFT code, HSE06 single point with band energies, 2 runs (8 atoms, 147 k-points): 64 s (bands at 1 k-point) and 1.7 min (bands at 2 k-points) on 16 vCPUs (AMD EPYC).", "Our DFT code, HSE06 single point, 4 runs (cell with vacuum): from 14 min (24 atoms, 8 k-points) to 37 min (32 atoms, 16 k-points) on 16 vCPUs (AMD EPYC), summing to 96 min.", "Together these used 32 vCPU-hours.", "These runs were for 5 cuts of its faces together."]}}